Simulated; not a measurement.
{"formula": "Sc6SbAs2S3", "space_group": "C2/m", "property": "orbital make-up of the electronic states", "method": {"name": "r²SCAN, with Löwdin's projections of the states", "program": "our DFT code", "known_error": "In our tests on 61 crystals, our DFT code and VASP agreed within 0.05 eV on a centre and 1 point on a share nine times in ten, but another choice of orbitals often changes a share by 10 to 60% of itself, and typically moves a centre by 0.1 eV, or by 0.3 for an early metal's d and 0.7 for a metal's p."}, "notes": ["Our DFT code projects the states on free atoms' orbitals, made orthogonal by Löwdin's method, and our own script averages over energy, so counts and shares are approximate.", "A shell's centre is the mean energy of the middle 80% of its filled states, over all its element's atoms, and its marks are the means around their 10% and 90% points. Its count includes its share of the bonds, so a formally empty shell has one too.", "Energies are from the Fermi level, and states are counted down to −17 eV. A shell may have gaps between its marks, so its centre is a mean and needn't be a level. Weight in a distant band can pull a mark far out, and the centre too.", "Densities of states are of both spins, and are converged to about 5%, except beside narrow peaks and in dips. Those at the Fermi level are averaged over about 0.1 eV, so beside a steep edge they take in its tail.", "The rest of the states lies in shells that aren't named, such as most elements' outer s, or in no orbital, as between the atoms. Most metals' empty p shells aren't projected on, so their neighbours' counts and shares take in part of that weight.", "The d shell of Sc is wide enough to take in part of the neighbours' states, so its weight in the filled states and at the Fermi level can be too high.", "These states are calculated without spin–orbit coupling, which would split Sb 5p."], "structure": {"cell": {"a": 16.702, "b": 3.821, "c": 7.686, "beta": 103.18}, "sites": [["Sc", "4i", 0.168, 0, 0.5833], ["Sc", "4i", 0.1739, 0, 0.0893], ["Sc", "4i", 0.5002, 0, 0.2725], ["Sb", "2a", 0, 0, 0], ["As", "4i", 0.3331, 0, 0.6661], ["S", "2c", 0, 0, 0.5], ["S", "4i", 0.3343, 0, 0.1677]], "relaxed_in": "r²SCAN", "starting_structure": "a calculated one from the Alexandria database"}, "values": {"filled_shells": {"Sc 3d": {"electrons_per_atom": 1.9, "centre_eV": -3.27, "lower_mark_eV": null, "upper_mark_eV": -0.4}, "Sb 5s": {"electrons_per_atom": 1.5, "centre_eV": -10.04, "lower_mark_eV": -10.4, "upper_mark_eV": -8.4}, "Sb 5p": {"electrons_per_atom": 4.0, "centre_eV": -2.97, "lower_mark_eV": -5.3, "upper_mark_eV": -1.6}, "As 4s": {"electrons_per_atom": 1.6, "centre_eV": -11.59, "lower_mark_eV": -12.0, "upper_mark_eV": -10.6}, "As 4p": {"electrons_per_atom": 4.1, "centre_eV": -3.41, "lower_mark_eV": -5.2, "upper_mark_eV": -2.2}, "S 3p": {"electrons_per_atom": 4.8, "centre_eV": -5.39, "lower_mark_eV": -6.4, "upper_mark_eV": -3.9}}, "states_at_the_fermi_level_per_eV_per_atom": 0.38, "mean_states_per_eV_per_atom_in_ranges_from_the_fermi_level": {"−1.5 to 0 eV": 0.2, "−0.3 to 0 eV": 0.34, "0 to 0.3 eV": 0.44, "0 to 1.5 eV": 0.84}, "shares_at_the_fermi_level_percent": {"Sc 3d": 84, "S 3p": 3, "As 4p": 3, "Sb 5p": 3, "the rest": 7}, "states_at_the_fermi_level_per_eV_per_atom_of_its_element": {"Sc 3d": 0.64, "Sb 5s": 0.004, "Sb 5p": 0.13, "As 4s": 0.003, "As 4p": 0.066, "S 3p": 0.051}}, "ground_state": {"method": "r²SCAN", "program": "our DFT code", "energy_above_hull_meV_per_atom": 44, "magnetic_order": "none"}, "notes_on_the_results": {"notes": ["Part of Sc 3d lies far down, among the s bands, which pull its lower mark down to −8.5 eV, so that isn't given as a value.", "Within 1.5 eV of the Fermi level the density of states, per eV and atom and averaged over about 0.1 eV, is highest (1.59) at the upper end of that range. Within 1.5 eV of the Fermi level it is lowest (0.11) at −1.10 eV."]}, "run_times": {"this_property": ["Our DFT code, r²SCAN single point with density of states (12 atoms, 500 k-points, 2,916-point k-mesh for the density of states): 90 s on 16 vCPUs (AMD EPYC)."]}}